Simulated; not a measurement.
{"formula": "Ba8Bi10O27", "space_group": "R-3", "property": "orbital make-up of the electronic states", "method": {"name": "r²SCAN, with Löwdin's projections of the states", "program": "our DFT code", "known_error": "In our tests on 61 crystals, our DFT code and VASP agreed within 0.05 eV on a centre and 1 point on a share nine times in ten, but another choice of orbitals often changes a share by 10 to 60% of itself, and typically moves a centre by 0.1 eV, or by 0.3 for an early metal's d and 0.7 for a metal's p."}, "notes": ["Our DFT code projects the states on free atoms' orbitals, made orthogonal by Löwdin's method, and our own script averages over energy, so counts and shares are approximate.", "A shell's centre is the mean energy of the middle 80% of its filled states, over all its element's atoms, and its marks are the means around their 10% and 90% points. Its count includes its share of the bonds, so a formally empty shell has one too.", "What a shell has below the lowest energy that is counted, as in the 2s bands of N, O and F, is left out, so its count can be short.", "Energies are from the Fermi level, and states are counted down to −12 eV, or −17 for Ba 5p and Bi 6s. A shell may have gaps between its marks, so its centre is a mean and needn't be a level. Weight in a distant band can pull a mark far out, and the centre too.", "Densities of states are of both spins, and are converged to about 5%, except beside narrow peaks and in dips. Those at the Fermi level are averaged over about 0.1 eV, so beside a steep edge they take in its tail.", "The rest of the states lies in shells that aren't named, such as most elements' outer s, or in no orbital, as between the atoms. Most metals' empty p shells aren't projected on, so their neighbours' counts and shares take in part of that weight.", "The empty d shell of Ba is projected on for the shares, and not for the counts.", "The d shell of Ba is wide enough to take in part of the neighbours' states, so its weight at the Fermi level can be too high.", "These states are calculated without spin–orbit coupling, which would split Ba 5p and Bi 6p."], "caution": "The crystal's structure or ground state is in some doubt; see the notes after the results.", "values": {"filled_shells": {"Ba 5p": {"electrons_per_atom": 5.9, "centre_eV": -12.58, "lower_mark_eV": -12.8, "upper_mark_eV": -12.3}, "Bi 6s": {"electrons_per_atom": 1.5, "centre_eV": -9.32, "lower_mark_eV": -11.5, "upper_mark_eV": -1.4}, "Bi 6p": {"electrons_per_atom": 1.2, "centre_eV": -5.01, "lower_mark_eV": -6.6, "upper_mark_eV": -2.9}, "O 2p": {"electrons_per_atom": 5.1, "centre_eV": -3.28, "lower_mark_eV": -6.0, "upper_mark_eV": -2.1}}, "states_at_the_fermi_level_per_eV_per_atom": 0.063, "mean_states_per_eV_per_atom_in_ranges_from_the_fermi_level": {"−1.5 to 0 eV": 0.12, "−0.3 to 0 eV": 0.094, "0 to 0.3 eV": 0.13, "0 to 1.5 eV": 0.11}, "shares_at_the_fermi_level_percent": {"O 2p": 61, "Bi 6s": 26, "Bi 6p": 7, "Ba 5d": 1, "the rest": 5}, "states_at_the_fermi_level_per_eV_per_atom_of_its_element": {"Ba 5d": 0.003, "Bi 6s": 0.073, "Bi 6p": 0.02, "O 2p": 0.064}}, "structure": {"cell": {"a": 10.747, "c": 22.489}, "sites": [["Ba", "6c", 0, 0, 0.1622], ["Ba", "18f", 0.0036, 0.341, 0.6074], ["Bi", "3a", 0, 0, 0], ["Bi", "3b", 0, 0, 0.5], ["Bi", "6c", 0, 0, 0.3418], ["Bi", "18f", 0.0006, 0.3311, 0.4443], ["O", "9d", 0.5, 0, 0.5], ["O", "18f", 0.0444, 0.8784, 0.5863], ["O", "18f", 0.0126, 0.8136, 0.2928], ["O", "18f", -0.0266, 0.4957, 0.1577], ["O", "18f", 0.0178, 0.1701, 0.0565]], "relaxed_in": "r²SCAN", "starting_structure": "a calculated one from the Materials Project"}, "ground_state": {"method": "r²SCAN", "program": "our DFT code", "energy_above_hull_meV_per_atom": 78, "magnetic_order": "none"}, "notes_on_the_results": {"notes": ["Within 1.5 eV of the Fermi level the density of states, per eV and atom and averaged over about 0.1 eV, is highest (0.20) at −0.35 eV. It stays above half of that from −0.93 to −0.18 eV. Within 1.5 eV of the Fermi level it is lowest (0.043) at +1.15 eV.", "The remaining notes are on the crystal's structure and ground state.", "The crystal's relaxation moved far from the starting structure.", "The ground state's bands, in r²SCAN, touch or overlap only slightly, and that functional can close a real gap."]}, "run_times": {"this_property": ["Our DFT code, r²SCAN single point with density of states, 2 runs (45 atoms, 4×4×4 k-mesh, 8×8×8 k-mesh for the density of states): 2.6 to 3.0 min each on 16 vCPUs (AMD EPYC).", "Of these, the runs added for the analysis of the shells (methods run: r²SCAN) used 49 vCPU-minutes.", "Of these, the runs added for the analysis of the Fermi level (methods run: r²SCAN) used 42 vCPU-minutes.", "A calculation may also rest on runs that weren't added for it."]}}